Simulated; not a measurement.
{"formula": "Ca2SnSe3", "space_group": "Immm", "property": "band gap", "method": {"name": "HSE06, without phonons or spin–orbit coupling, but for the values that name the coupling", "program": "dft", "known_error": "In our tests on 150 semiconductors to which it gave 1 to 4 eV, HSE06 missed the measured gap by 0.3 eV on average, and was up to about 1 eV too narrow in ionic ones."}, "notes": ["The change that spin–orbit coupling makes to the gap is from HSE06 made self-consistent with it.", "Coordinates of k are in the reciprocal axes of the conventional cell."], "structure": {"cell": {"a": 4.2, "b": 5.942, "c": 12.692}, "sites": [["Ca", "4i", 0, 0, 0.3346], ["Sn", "2a", 0, 0, 0], ["Se", "2d", 0.5, 0, 0.5], ["Se", "4j", 0.5, 0, 0.1707]], "relaxed_in": "r²SCAN+rVV10", "starting_structure": "a calculated one from the Alexandria database"}, "values": {"band_gap_eV": 1.68, "gap_type": "indirect", "valence_top_at": "zone-boundary point k = (0, 0.5, 0.5)", "conduction_bottom_at": "zone-boundary point k = (0.5, 0.5, 0)", "least_direct_gap_eV": 1.75, "least_direct_gap_at": "zone-boundary point k = (0, 0.5, 0.5)", "band_gap_with_spin_orbit_eV": 1.64, "least_direct_gap_with_spin_orbit_eV": 1.69}, "ground_state": {"method": "r²SCAN+rVV10", "program": "dft", "energy_above_hull_meV_per_atom": 39, "band_gap_eV": 1.44, "band_gap_with_spin_orbit_eV": 1.39, "magnetic_order": "none"}, "run_times": {"this_property": ["HSE06 single point with band energies, 2 runs (6 atoms): 12 s (32 k-points, bands at 1 k-point) and 27 s (135 k-points, bands at 6 k-points) on 16 vCPUs (AMD EPYC).", "HSE06+SOC single point with band energies (6 atoms, 32 k-points, bands at 1 k-point): 68 s on 16 vCPUs (AMD EPYC).", "Together these used 29 vCPU-minutes."]}}